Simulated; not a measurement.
{"formula": "TlYGeTe3", "space_group": "P2_1/m", "property": "relaxed structure and formation energy", "method": {"name": "r²SCAN+rVV10", "program": "our DFT code"}, "notes": ["A learned potential took the relaxation's first steps, and DFT finished it. No distortion of lower symmetry was looked for, except any that an order of spins or orbitals brings, so the crystal may be unstable against one.", "The values with spin–orbit coupling rest on a further run, with no atom moved. All the others leave it out. In our tests on six compounds, our DFT code and VASP differed by 0.01 eV per atom on average in the coupling's effect on the formation energy.", "The hull is built from a list of measured and predicted phases of these elements, in the same method. Most of those were relaxed by a learned potential and then loosely by DFT, which in a few left the potential's cell as it was.", "In our tests the cohesive energies of 22 transition metals missed by 0.4 eV per atom on average, and a compound carries its elements' errors in proportion.", "Without spin–orbit coupling, which lowers free atoms of Tl, Pb, Bi and Po, the cohesive energy is too high.", "A label such as Te1 counts that element's sites, in the structure's order.", "Our list of phases has no other structure of this formula, so none was compared.", "Without spin–orbit coupling, a narrow gap in r²SCAN+rVV10 of a compound of Sb, Te, Hg or Tl can be too wide as well as too narrow.", "With spin–orbit coupling a gap in r²SCAN+rVV10 is usually too narrow, so it needn't be nearer the real one than the gap without."], "values": {"formation_energy_eV_per_atom": -0.809, "energy_above_hull_meV_per_atom": 44, "cohesive_energy_eV_per_atom": 3.85, "band_gap_eV": 0.82, "gap_is_direct": false, "least_direct_gap_eV": 0.95, "density_g_per_cm3": 6.14, "volume_Å3_per_atom": 33.77, "magnetic_order": "none", "formation_energy_with_spin_orbit_eV_per_atom": -0.78, "band_gap_with_spin_orbit_eV": 0.65, "least_direct_gap_with_spin_orbit_eV": 0.79, "dimensions_of_bonding": 3, "is_polar": false, "nearest_neighbours_Å": {"Ge–Te": 2.69, "Y–Te": 3.05, "Tl–Te": 3.38}, "neighbours": {"Tl": "7 Te at 3.38 to 3.68 Å and 1 Ge at 3.45 Å", "Y": "6 Te (1 at 3.05, 4 at 3.07 and 1 at 3.08 Å) [YTe₆ octahedron]", "Ge": "3 Te (1 at 2.69 and 2 at 2.83 Å), 2 Ge at 3.00 Å and 1 Tl at 3.45 Å", "Te1": "1 Ge at 2.69 Å, 2 Y at 3.07 Å and 2 Tl at 3.53 Å", "Te2": "3 Y (1 at 3.05 and 2 at 3.07 Å) and 2 Tl at 3.38 Å", "Te3": "2 Ge at 2.83 Å, 1 Y at 3.08 Å and 3 Tl (1 at 3.58 and 2 at 3.68 Å)"}, "shortest_distances_of_other_pairs_Å": {"Y–Ge": 3.96}, "lowest_mixture_of_other_formulas": [{"formula": "TlYTe2", "space_group": "R-3m", "share_of_atoms": 0.667, "formation_energy_eV_per_atom": -1.244, "structure_is_from": "the Materials Project"}, {"formula": "GeTe", "space_group": "R-3m", "share_of_atoms": 0.333, "formation_energy_eV_per_atom": -0.069, "structure_is_from": "Alexandria"}], "energy_above_that_mixture_meV_per_atom": 44}, "structure": {"cell": {"a": 8.775, "b": 4.23, "c": 11.397, "beta": 106.71}, "sites": [["Tl", "2e", 0.2399, 0.25, 0.2893], ["Y", "2e", 0.6389, 0.25, 0.1595], ["Ge", "2e", 0.1215, 0.25, 0.5528], ["Te", "2e", 0.0959, 0.25, 0.7824], ["Te", "2e", 0.6251, 0.25, 0.8892], ["Te", "2e", 0.6604, 0.25, 0.4344]], "relaxed_in": "r²SCAN+rVV10", "before_relaxation": {"source": "a calculated one from the Alexandria database", "space_group": "P2_1/m", "cell": {"a": 8.945, "b": 4.273, "c": 11.59, "beta": 107.41}, "sites": [["Tl", "2e", 0.2437, 0.25, 0.2862], ["Y", "2e", 0.6401, 0.25, 0.1595], ["Ge", "2e", 0.1218, 0.25, 0.5542], ["Te", "2e", 0.0977, 0.25, 0.7825], ["Te", "2e", 0.6205, 0.25, 0.8902], ["Te", "2e", 0.6624, 0.25, 0.4326]]}}, "notes_on_the_results": {"notes": ["Through its 7 Te, Tl shares faces with 2 Tl and 1 Y, edges with 2 Tl, 1 Y and 1 Ge, and corners with 8 Y and 6 Ge. Through its 6 Te, Y shares a face with 1 Tl, edges with 1 Tl, 4 Y and 2 Ge, and corners with 8 Tl. Through its 3 Te, Ge shares edges with 1 Tl and 2 Y, and corners with 6 Tl and 2 Ge (Ge–Te–Ge 97°).", "The formation energy is relative to hcp Tl, hcp Y (ferromagnetic in r²SCAN+rVV10, unlike the real metal; the moments lower that metal by about 40 meV per Y atom), diamond Ge and trigonal Te.", "No moments survive from a start with parallel spins.", "The band gap is indirect, from the zone-boundary point k = (0.5, 0, 0) to a point near k = (0.2, 0, 0.17). At their nearest, the two edges' k-points lie 0.22 Å⁻¹ apart. The least direct gap lies at the zone-boundary point k = (0.5, 0, 0). Here k is in the reciprocal axes of the conventional cell."], "on_the_method": {"known_error": "On compounds with a large volume per atom in our tests, it missed measured formation enthalpies by 0.06 eV per atom and volumes by 1.7% on average. Its competing phases and elements may have used any of our builds. Put on one zero, their energies agreed within 0.13 meV per atom in nine of ten, but about one magnetic run in fifty ended in another state."}}, "run_times": {"relaxation_and_ground_state": ["The learned potential PET-MAD, first guess at the structure, which DFT may not use (12 atoms): 9 s on 4 vCPUs (AMD EPYC).", "Our DFT code, r²SCAN+rVV10 single point, 2 runs (12 atoms): 18 s (30 k-points) and 29 s (24 k-points, spin-polarised) on 4 vCPUs (Intel Xeon).", "Our DFT code, r²SCAN+rVV10 relaxation, 2 runs (12 atoms): 10 s (100 k-points, 2 steps) and 13 s (24 k-points, 9 steps) on 16 vCPUs (Intel Xeon).", "Our DFT code, r²SCAN+rVV10 single point with band energies, 3 runs (12 atoms, 60 k-points): from 10 s (bands at 15 k-points) to 21 s (bands at 48 k-points) on 16 vCPUs (Intel Xeon), summing to 50 s.", "Our DFT code, r²SCAN+rVV10+SOC single point with band energies, 2 runs (12 atoms, 30 k-points): 27 s (bands at 13 k-points) and 87 s (with a search for the band edges over many further k-points) on 16 vCPUs (Intel Xeon).", "Together these used 54 vCPU-minutes."]}}